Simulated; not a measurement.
{"formula": "Cs3LaSb2O6", "space_group": "P-3m1", "property": "orbital make-up of the electronic states", "method": {"name": "r²SCAN, with Löwdin's projections of the states", "program": "our DFT code", "known_error": "In our tests on 61 crystals, our DFT code and VASP agreed within 0.05 eV on a centre and 1 point on a share nine times in ten, but another choice of orbitals often changes a share by 10 to 60% of itself, and typically moves a centre by 0.1 eV, or by 0.3 for an early metal's d and 0.7 for a metal's p."}, "notes": ["Our DFT code projects the states on free atoms' orbitals, made orthogonal by Löwdin's method, and our own script averages over energy, so counts and shares are approximate.", "A shell's centre is the mean energy of the middle 80% of its filled states, over all its element's atoms, and its marks are the means around their 10% and 90% points. Its count includes its share of the bonds, so a formally empty shell has one too.", "What a shell has below the lowest energy that is counted, as in the 2s bands of N, O and F, is left out, so its count can be short.", "Energies are from the valence-band top, and states are counted down to −12 eV, or −17 for Cs 5p and Sb 5s. A shell may have gaps between its marks, so its centre is a mean and needn't be a level. Weight in a distant band can pull a mark far out, and the centre too.", "The shares of the highest filled and the lowest empty state are means over any states that are degenerate with them. Those within 0.3 eV can differ, since a flatter band nearby can outweigh that state.", "The empty d shell of Cs isn't projected on, so the other atoms' shares take in part of that weight.", "The d shell of La is wide enough to take in part of the neighbours' states, so its weight in the filled states can be too high.", "The f shell of La is empty in the free atom, so its count is mixed in from other states, and its weight in the filled states depends much on the projection.", "These states are calculated without spin–orbit coupling, which would split Cs 5p and Sb 5p.", "The remaining notes are on the crystal's structure and ground state.", "The gap in r²SCAN is typically 20 to 30% too narrow, by our tests."], "caution": "Some of these results are doubtful; see the notes after them.", "values": {"filled_shells": {"Cs 5p": {"electrons_per_atom": 5.9, "centre_eV": -7.29, "lower_mark_eV": -7.9, "upper_mark_eV": -6.6}, "La 5d": {"electrons_per_atom": 1.2, "centre_eV": -2.71, "lower_mark_eV": -6.6, "upper_mark_eV": -0.9}, "La 4f": {"electrons_per_atom": 0.2, "centre_eV": -1.68, "lower_mark_eV": -4.2, "upper_mark_eV": -0.3}, "Sb 5s": {"electrons_per_atom": 1.3, "centre_eV": -6.24, "lower_mark_eV": -7.7, "upper_mark_eV": -0.4}, "Sb 5p": {"electrons_per_atom": 1.8, "centre_eV": -2.79, "lower_mark_eV": -4.7, "upper_mark_eV": -0.4}, "O 2p": {"electrons_per_atom": 5.0, "centre_eV": -1.84, "lower_mark_eV": -4.4, "upper_mark_eV": -0.7}}, "shares_within_0.3_eV_of_the_valence_band_top_percent": {"O 2p": 60, "Sb 5p": 16, "Sb 5s": 12, "La 5d": 1, "La 4f": 1, "the rest": 8}, "shares_within_0.3_eV_of_the_conduction_band_bottom_percent": {"Sb 5p": 38, "O 2p": 14, "La 5d": 3, "La 4f": 2, "Sb 5s": 1, "the rest": 43}, "shares_of_the_highest_filled_state_percent": {"O 2p": 57, "Sb 5p": 19, "Sb 5s": 16, "La 4f": 3, "the rest": 5}, "shares_of_the_lowest_empty_state_percent": {"Sb 5p": 33, "O 2p": 13, "La 5d": 2, "La 4f": 1, "the rest": 51}}, "structure": {"cell": {"a": 6.403, "c": 7.954}, "sites": [["Cs", "1a", 0, 0, 0], ["Cs", "2d", "1/3", "2/3", 0.3327], ["La", "1b", 0, 0, 0.5], ["Sb", "2d", "1/3", "2/3", 0.7914], ["O", "6i", 0.1784, 0.8216, 0.6772]], "relaxed_in": "r²SCAN", "starting_structure": "a calculated one from the Alexandria database"}, "ground_state": {"method": "r²SCAN", "program": "our DFT code", "energy_above_hull_meV_per_atom": 0, "magnetic_order": "none"}, "notes_on_the_results": {"notes": ["The highest energy at which Cs 5p holds most of the states is −6.87 eV, with no empty range between that and the next filled states.", "The rest of the states lies in shells that aren't named, such as most elements' outer s, or in no orbital, as between the atoms. At the conduction-band bottom it is so large that the named shells are a poor description. Most metals' empty p shells aren't projected on, so their neighbours' counts and shares take in part of that weight."]}, "run_times": {"this_property": ["Our DFT code, r²SCAN single point with density of states (12 atoms, 100 k-points, 700-point k-mesh for the density of states): 15 s on 16 vCPUs (AMD EPYC)."]}}